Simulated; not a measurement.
{"formula": "FeCO3", "space_group": "C2/c", "property": "a calculation that gave no result", "of": {"calculation": "the vibrations' shifts with pressure"}, "method": {"name": "the vibrations' shifts with pressure, for the crystal as relaxed in r²SCAN+U (U = 2.5 eV on Fe)", "program": "dft"}, "notes": ["The remaining notes are on the crystal's structure and ground state.", "In our tests on oxides, the gap in r²SCAN with a U missed measured ones by 0.5 eV on average, and was about as often too wide as too narrow.", "r²SCAN+U can choose the wrong magnetic order, or give one to a crystal that really has none.", "With a U, an order of the d orbitals can distort a crystal far more than it really does."], "structure": {"cell": {"a": 8.058, "b": 4.747, "c": 5.788, "beta": 117.78}, "sites": [["Fe", "4c", 0.25, 0.25, 0], ["C", "4e", 0, 0.2476, 0.25], ["O", "4e", 0, 0.9765, 0.25], ["O", "8f", 0.1376, 0.3827, 0.2484]], "relaxed_in": "r²SCAN+U (U = 2.5 eV on Fe)", "starting_structure": "a measured one from the Crystallography Open Database"}, "ground_state": {"method": "r²SCAN+U", "program": "dft", "energy_above_hull_meV_per_atom": 0, "magnetic_order": "antiferromagnetic"}, "notes_on_the_results": {"notes": ["No shifts with pressure are given, since the cell has a strain that costs next to nothing.", "The remaining notes are on the crystal's structure and ground state.", "The crystal's relaxation began in space group R-3c with 10 atoms in the primitive cell, and didn't keep that symmetry."]}, "run_times": {"this_calculation": ["r²SCAN+U relaxation in a fixed cell, 7 runs (10 atoms, 432 k-points, spin-polarised): from 27 s (2 steps) to 2.9 min (8 steps) on 16 vCPUs (AMD EPYC), summing to 12 min."]}}